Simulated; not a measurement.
{"formula": "Ba4YMn3O12", "space_group": "R-3m", "property": "orbital make-up of the electronic states", "method": {"name": "r²SCAN+U (U = 1.7 eV on Mn), with Löwdin's projections of the states", "program": "our DFT code", "known_error": "In our tests on eleven compounds of Cr to Ni, VASP's U, which acts on other orbitals than our DFT code's, gave the d states 1 to 9 points more of the valence edge, in one made the lowest empty state another band's, and moved the d states' centre up by up to 0.4 eV and the anion's p down by up to 0.6 in the five where those were compared, while another choice of orbitals often changes a share by 10 to 60% of itself."}, "notes": ["Our DFT code projects the states on free atoms' orbitals, made orthogonal by Löwdin's method, and our own script averages over energy, so counts and shares are approximate.", "A shell's centre is the mean energy of the middle 80% of its filled states, over all its element's atoms, and its marks are the means around their 10% and 90% points. Its count includes its share of the bonds, so a formally empty shell has one too.", "What a shell has below the lowest energy that is counted, as in the 2s bands of N, O and F, is left out, so its count can be short.", "Energies are from the Fermi level, and states are counted down to −12 eV, or −17 for Ba 5p. A shell may have gaps between its marks, so its centre is a mean and needn't be a level. Weight in a distant band can pull a mark far out, and the centre too.", "The U lowers the filled states of the shell that it acts on and raises the empty ones, so these figures depend on its size.", "Densities of states are of both spins, and are converged to about 5%, except beside narrow peaks and in dips. Those at the Fermi level are averaged over about 0.1 eV, so beside a steep edge they take in its tail.", "The rest of the states lies in shells that aren't named, such as most elements' outer s, or in no orbital, as between the atoms. Most metals' empty p shells aren't projected on, so their neighbours' counts and shares take in part of that weight.", "The empty d shell of Ba is projected on for the shares, and not for the counts.", "The d shells of Ba and Y are wide enough to take in part of the neighbours' states, so their weight in the filled states and at the Fermi level can be too high.", "These states are calculated without spin–orbit coupling, which would split Ba 5p.", "The remaining notes are on the crystal's structure and ground state.", "r²SCAN+U can choose the wrong magnetic order, or give one to a crystal that really has none."], "caution": "The crystal's structure or ground state is in some doubt; see the notes after the results.", "structure": {"cell": {"a": 5.81, "c": 28.509}, "sites": [["Ba", "6c", 0, 0, 0.1304], ["Ba", "6c", 0, 0, 0.2834], ["Y", "3a", 0, 0, 0], ["Mn", "3b", 0, 0, 0.5], ["Mn", "6c", 0, 0, 0.4114], ["O", "18h", 0.1462, 0.8538, 0.4579], ["O", "18h", 0.1548, 0.8452, 0.622]], "relaxed_in": "r²SCAN+U (U = 1.7 eV on Mn)", "starting_structure": "a guess, made by putting other elements into another crystal's structure, and relaxing or resizing it with learned potentials"}, "values": {"filled_shells": {"Ba 5p": {"electrons_per_atom": 5.9, "centre_eV": -10.59, "lower_mark_eV": -10.9, "upper_mark_eV": -9.8}, "Y 4d": {"electrons_per_atom": 1.4, "centre_eV": -2.56, "lower_mark_eV": -5.9, "upper_mark_eV": -0.8}, "Mn 3d": {"electrons_per_atom": 4.8, "centre_eV": -3.5, "lower_mark_eV": -5.0, "upper_mark_eV": -0.6}, "O 2p": {"electrons_per_atom": 5.1, "centre_eV": -1.93, "lower_mark_eV": -4.2, "upper_mark_eV": -0.3}}, "states_at_the_fermi_level_per_eV_per_atom": 0.55, "mean_states_per_eV_per_atom_in_ranges_from_the_fermi_level": {"−1.5 to 0 eV": 1.03, "−0.3 to 0 eV": 0.99, "0 to 0.3 eV": 0.16, "0 to 1.5 eV": 0.032}, "shares_at_the_fermi_level_percent": {"O 2p": 84, "Mn 3d": 12, "Ba 5d": 2, "the rest": 2}, "states_at_the_fermi_level_per_eV_per_atom_of_its_element": {"Ba 5d": 0.05, "Y 4d": 0.035, "Mn 3d": 0.42, "O 2p": 0.77}}, "ground_state": {"method": "r²SCAN+U", "program": "our DFT code", "energy_above_hull_meV_per_atom": 12, "magnetic_order": "antiferromagnetic", "kind_of_order_is_decided_in_this_method": false}, "notes_on_the_results": {"notes": ["Within 1.5 eV of the Fermi level the density of states, per eV and atom and averaged over about 0.1 eV, is highest (1.53) at −0.60 eV. It stays above half of that from −1.13 to −0.08 eV. Within 1.5 eV of the Fermi level it is lowest (0.000) at the upper end of that range.", "The remaining notes are on the crystal's structure and ground state.", "The magnetic order is undecided, since the lowest states are too close to rank with confidence.", "In its magnetic order, a distortion strains the crystal by up to 0.5% and shifts atoms by up to 0.02 Å, which is averaged out in the structure that is given.", "The electrons with a U may settle in several states, and this is the lowest that a search found in this cell.", "The ground state's Fermi level lies about 0.1 eV below a gap of about 2.8 eV, with 2 holes between them for every 40 atoms. A functional without exact exchange, or a high symmetry, can spread out a carrier that the real crystal traps.", "The crystal comes out as a metal with its U, which suits insulators: a U favours moments, and an order of charges or orbitals that would open a gap can be missed."]}, "run_times": {"this_property": ["Our DFT code, r²SCAN+U single point with density of states, 2 runs (40 atoms, 96 k-points, 539-point k-mesh for the density of states, spin-polarised): 6.7 to 7.0 min each on 16 vCPUs (AMD EPYC).", "Of these, the runs added for the analysis of the shells (methods run: r²SCAN+U) used 1.9 vCPU-hours.", "Of these, the runs added for the analysis of the Fermi level (methods run: r²SCAN+U) used 1.8 vCPU-hours.", "A calculation may also rest on runs that weren't added for it."]}}